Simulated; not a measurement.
{"formula": "ThPt2Ge2", "space_group": "P4/nmm", "property": "phonon-limited electrical resistivity", "method": {"name": "An attempt at harmonic phonons and their coupling to the electrons by linear response in r²SCAN, without spin–orbit coupling", "program": "dft", "known_error": "In our tests, several metals that have been made had an imaginary phonon in PBEsol, and of the 48 that didn't, three had one in r²SCAN."}, "structure": {"origin_choice": 2, "cell": {"a": 4.38, "c": 9.932}, "sites": [["Th", "2c", 0.25, 0.25, 0.2457], ["Pt", "2a", 0.75, 0.25, 0], ["Pt", "2c", 0.25, 0.25, 0.6213], ["Ge", "2b", 0.75, 0.25, 0.5], ["Ge", "2c", 0.25, 0.25, 0.8684]], "relaxed_in": "r²SCAN", "starting_structure": "a calculated one from the Materials Project"}, "values": {"resistivity_300K_microohm_cm": null}, "ground_state": {"method": "r²SCAN", "program": "dft", "energy_above_hull_meV_per_atom": 0, "magnetic_order": "none"}, "notes_on_the_results": {"notes": ["No value is given. In r²SCAN it has an imaginary harmonic phonon, of 5.8i meV at q = (0.5, 0, 0) in the reciprocal axes of the cell that is given. The crystal may distort, or be held by its atoms' own motion, or the functional may be wrong. Over the two modes of that frequency, Pt has 68% of the atoms' mean square displacement and Ge 32%. That displacement is 100% in the plane of a and b. Of the mean square motion between Pt and its nearest neighbours (Ge), 4% is along the bonds and the rest across them. Spin–orbit coupling is left out, which may matter with Th and Pt."]}, "run_times": {"this_property": ["r²SCAN single point, 2 runs (10 atoms): 15 s (64 k-points) and 37 s (486 k-points) on 4 vCPUs (Intel Xeon).", "r²SCAN relaxation (10 atoms, 196 k-points, 4 steps): 32 s on 4 vCPUs (Intel Xeon).", "r²SCAN DFPT electron–phonon coupling with its ground state, Boltzmann resistivity and Eliashberg equations, stopped early after an imaginary phonon (10 atoms, 216 k-points, 8-point q-mesh): 4.7 min on 60 vCPUs (Intel Xeon).", "Together these used 4.8 vCPU-hours."]}}